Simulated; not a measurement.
{"material": "amorphous SiO₂/largely crystalline HfO₂ with an oxide layer of 75% Ca and 25% Sr", "family": "dipole layers between amorphous silica and largely crystalline hafnia", "design": {"dopant": "Sr", "codopant": "Ca", "share": 75}, "added_cations_1e14_per_cm2": {"Ca": 5.44, "Sr": 1.81}, "method": "Learned potentials made this structure. NEP89 quenched the two films, and PET-MAD relaxed them, and then, with every mass set to 25 u, melted the middle of the stack at 5000 K, held it at 3200 K for 4.5 ps, cooled it to 1400 K in 9 ps and then to 100 K, and relaxed it. r²SCAN at 500 eV (PAW, Γ point, dipole correction) then relaxed it for up to 12 steps, towards 0.12 eV/Å. Atoms tagged 0 stayed where the potentials put them, and those tagged 2 moved as one body. The undoped stacks' and crystalline oxides' values were calculated beforehand in the DFT code, with the same PAW files. A threshold shift is the vacuum step of a blank, which is the same stack with a layer of HfO₂, less this stack's.", "check_against_measurements": "This method missed its check: for six elements, differences between mean shifts were 0.32 V off, where 0.25 was allowed and predicting no change gives 0.44. That supports a large change's direction, and not its size. The other quantities are unchecked. No measured shift was compared for Ca. Measured with Sr alone, in other stacks: the most negative of five caps of unknown dose (Kirsch et al., Applied Physics Letters, 2008), whose shifts were 0.25 to 0.6 V in size (Sivasubramani et al., VLSI Symposium 2007).", "limits": "There is no silicon channel, gate metal or fixed charge, and the layer was put at the interface by hand. The potentials have no explicit long-range electrostatics. PET-MAD's energies favour large dipoles more than r²SCAN's do, so it probably exaggerates differences between layers. The slab's free faces can set its gap. The melt's height is fixed by an assumed volume for each oxide, which the added thickness mostly repeats.", "note": "This is one small glass. Its step scatters from glass to glass by 0.6 to 1.2 V, depending on the layer, so only the mean of many is a prediction. A state's shares are as the DFT code divides it among the atoms, and another division would give other shares.", "zero_of_the_shifts": "The blank only adds HfO₂ to HfO₂, which should shift nothing, yet its vacuum step lies 0.26 ± 0.05 V from that of the stack with no layer, for an unknown cause. So the zero of these shifts is unsure by about that much, and those from the blank were mostly more negative than the measured ones.", "threshold_shift_of_all_cells_V": {"mean": -0.994, "standard_error": 0.088, "cells": 128, "mean_from_the_stack_with_no_layer": -0.729}, "r2SCAN": {"vacuum_step_hafnia_less_silica_eV": -1.093, "slab_gap_eV": 3.682, "highest_filled_state_shares": {"Si": 0.02, "O": 0.95, "Hf": 0.0, "Sr": 0.0, "Ca": 0.02}, "lowest_empty_state_shares": {"Si": 0.0, "O": 0.4, "Hf": 0.56, "Sr": 0.01, "Ca": 0.03}, "threshold_shift_V": -0.759, "largest_force_left_eV_per_angstrom": 0.091, "dopants": {"Ca": {"effective_coordination_number": 4.35, "oxygen_bond_angstrom": 2.313, "share_of_its_oxygens_on_Si": 0.61, "share_of_its_oxygens_on_Hf": 0.57}, "Sr": {"effective_coordination_number": 5.91, "oxygen_bond_angstrom": 2.619, "share_of_its_oxygens_on_Si": 0.71, "share_of_its_oxygens_on_Hf": 0.57}}, "Si_O_Si_bridges": 41, "oxygens_on_one_Si": 14, "O_O_bonds": 0}, "structure_from_the_learned_potentials": {"cell_angstrom": [10.5, 10.5, 29.0], "elements": "Si Si Si O O O O O Si O O O O O O O O O Si O Si O O O Si O O O O O Si O Si O O Si Si O Si Si Si O O O Si O O O Si O O Si O Si Si O O O O O O O O Si O O O Si Si O Si Si Hf O O Hf Hf O Hf O O O O O O Hf O Hf O Hf Hf O O Hf Hf O O O O Hf O O Hf O O O O Hf Hf Hf O Hf O O O O O Hf O O O O O Hf O Hf Hf O Hf O O O Hf O Hf O O O O O Hf O O O O O Sr O Ca Ca Ca O Ca O O Ca Sr O Ca O", "tags": "1010001100100101101101001010101101011000111101100110110100011001010110001221222122211212222212121222111211211122111121211121212211112222212111211111111111111111", "positions_angstrom": [[5.012, 9.547, 10.653], [5.356, 6.507, 6.006], [5.55, 1.593, 9.316], [4.18, 5.397, 5.845], [1.628, 4.806, 5.773], [1.114, 8.47, 7.94], [5.129, 2.544, 10.564], [5.215, 4.299, 12.457], [8.049, 5.33, 6.217], [6.78, 2.412, 8.67], [1.609, 1.385, 10.291], [6.089, 2.103, 6.154], [2.906, 4.525, 8.069], [6.178, 2.025, 13.007], [0.042, 10.028, 6.141], [10.16, 4.206, 11.826], [3.686, 6.455, 12.934], [6.75, 5.894, 5.412], [2.866, 5.588, 9.313], [7.389, 5.073, 15.024], [1.043, 8.726, 6.347], [5.404, 8.135, 9.948], [2.514, 9.02, 5.788], [9.442, 9.755, 8.474], [0.082, 1.651, 9.692], [4.476, 9.098, 7.692], [3.472, 9.932, 10.32], [7.927, 3.803, 6.726], [1.558, 0.876, 17.962], [8.487, 1.21, 6.923], [1.021, 5.124, 11.77], [9.947, 3.149, 9.557], [0.017, 8.71, 9.097], [7.296, 9.979, 13.725], [3.513, 2.834, 6.132], [10.418, 2.549, 15.97], [9.047, 3.906, 10.659], [0.571, 7.324, 5.687], [4.574, 1.642, 6.505], [4.758, 7.742, 8.526], [6.092, 3.04, 11.778], [9.577, 0.932, 10.695], [5.972, 0.188, 10.016], [7.654, 3.375, 11.346], [0.358, 5.767, 6.126], [1.473, 5.604, 10.229], [0.936, 9.248, 10.38], [5.62, 6.753, 7.588], [9.351, 6.058, 8.652], [0.647, 6.347, 12.763], [8.651, 5.227, 9.842], [4.083, 9.208, 6.111], [3.991, 5.259, 10.438], [6.08, 8.963, 13.609], [9.804, 0.37, 7.345], [9.719, 7.395, 9.502], [4.896, 7.964, 5.386], [0.142, 5.61, 7.747], [4.504, 1.344, 8.11], [5.155, 9.408, 12.259], [10.24, 9.356, 13.245], [0.369, 1.413, 8.05], [4.37, 0.25, 5.687], [3.841, 5.149, 12.062], [9.456, 5.36, 5.391], [2.223, 10.397, 12.494], [3.315, 7.041, 8.692], [2.004, 10.433, 10.893], [8.748, 5.086, 15.858], [8.207, 6.273, 7.538], [3.06, 4.377, 6.446], [7.349, 2.369, 7.134], [4.635, 7.406, 19.215], [9.962, 5.168, 23.557], [6.466, 7.975, 23.613], [8.013, 8.51, 19.749], [1.216, 9.126, 23.182], [9.964, 10.418, 23.558], [8.213, 3.875, 23.186], [0.883, 6.175, 17.59], [1.214, 7.656, 21.791], [1.212, 5.132, 21.599], [2.963, 5.168, 23.553], [10.33, 1.412, 14.821], [10.179, 1.292, 19.975], [2.964, 1.292, 22.083], [4.805, 5.455, 18.539], [8.216, 9.125, 23.186], [6.461, 2.725, 23.614], [6.463, 1.289, 22.088], [1.214, 3.876, 23.181], [8.212, 2.404, 21.8], [6.702, 6.754, 20.001], [2.965, 6.542, 22.083], [8.262, 5.345, 19.293], [4.722, 10.381, 21.6], [9.854, 6.567, 20.003], [2.965, 7.978, 23.608], [4.719, 5.132, 21.601], [4.714, 3.876, 23.183], [4.493, 2.383, 18.274], [4.488, 7.686, 17.254], [1.526, 9.971, 19.383], [8.215, 7.655, 21.797], [6.167, 9.125, 19.25], [9.951, 9.142, 19.161], [8.213, 5.129, 21.603], [10.263, 7.913, 17.447], [1.204, 5.503, 19.434], [3.338, 8.995, 16.248], [4.717, 7.656, 21.795], [9.962, 1.29, 22.086], [2.886, 6.529, 19.987], [1.439, 2.982, 16.481], [2.238, 3.813, 19.202], [4.199, 0.019, 17.368], [8.213, 10.38, 21.603], [3.19, 1.75, 16.758], [6.463, 5.166, 23.56], [9.844, 3.967, 15.338], [6.82, 3.927, 19.585], [4.894, 9.151, 14.785], [1.212, 10.381, 21.599], [0.702, 2.511, 18.804], [9.967, 7.977, 23.609], [4.711, 0.265, 19.353], [4.718, 9.126, 23.184], [1.212, 2.405, 21.792], [0.613, 9.98, 14.833], [8.285, 4.844, 17.385], [6.336, 1.23, 20.013], [4.122, 2.475, 15.224], [6.465, 6.539, 22.087], [4.715, 2.406, 21.794], [9.963, 6.541, 22.085], [6.464, 10.416, 23.562], [2.965, 10.418, 23.552], [3.423, 9.078, 19.575], [2.962, 2.728, 23.607], [2.524, 0.266, 15.399], [4.83, 3.87, 19.555], [2.916, 1.039, 20.044], [9.964, 2.727, 23.611], [8.277, 7.429, 18.094], [9.487, 6.542, 15.639], [1.905, 8.212, 14.976], [6.604, 7.256, 16.122], [2.376, 4.332, 12.327], [8.151, 2.115, 19.176], [5.851, 3.603, 14.62], [4.072, 0.777, 13.651], [6.711, 7.491, 13.698], [9.009, 7.536, 13.497], [9.66, 2.217, 17.362], [1.654, 8.795, 17.662], [2.144, 8.058, 12.679], [1.43, 5.621, 15.177], [9.97, 4.086, 19.38], [8.783, 0.723, 12.733], [9.817, 9.21, 16.065]]}, "structure_after_r2SCAN": {"cell_angstrom": [10.5, 10.5, 29.0], "elements": "Si Si Si O O O O O Si O O O O O O O O O Si O Si O O O Si O O O O O Si O Si O O Si Si O Si Si Si O O O Si O O O Si O O Si O Si Si O O O O O O O O Si O O O Si Si O Si Si Hf O O Hf Hf O Hf O O O O O O Hf O Hf O Hf Hf O O Hf Hf O O O O Hf O O Hf O O O O Hf Hf Hf O Hf O O O O O Hf O O O O O Hf O Hf Hf O Hf O O O Hf O Hf O O O O O Hf O O O O O Sr O Ca Ca Ca O Ca O O Ca Sr O Ca O", "tags": "1010001100100101101101001010101101011000111101100110110100011001010110001221222122211212222212121222111211211122111121211121212211112222212111211111111111111111", "positions_angstrom": [[5.064, 9.532, 10.617], [5.356, 6.507, 6.006], [5.567, 1.566, 9.302], [4.18, 5.397, 5.845], [1.628, 4.806, 5.773], [1.114, 8.47, 7.94], [5.157, 2.447, 10.601], [5.274, 4.202, 12.447], [8.049, 5.33, 6.217], [6.78, 2.412, 8.67], [1.658, 1.389, 10.275], [6.089, 2.103, 6.154], [2.906, 4.525, 8.069], [6.374, 1.957, 12.969], [0.042, 10.028, 6.141], [10.197, 4.198, 11.81], [3.717, 6.315, 12.987], [6.75, 5.894, 5.412], [2.903, 5.576, 9.313], [7.716, 5.072, 14.678], [1.043, 8.726, 6.347], [5.42, 8.102, 9.941], [2.514, 9.02, 5.788], [9.442, 9.755, 8.474], [0.135, 1.679, 9.673], [4.476, 9.098, 7.692], [3.507, 9.91, 10.347], [7.927, 3.803, 6.726], [1.848, 0.871, 17.748], [8.487, 1.21, 6.923], [1.076, 5.078, 11.738], [10.035, 3.187, 9.532], [0.017, 8.71, 9.097], [7.523, 9.821, 13.598], [3.513, 2.834, 6.132], [10.663, 2.565, 15.675], [9.1, 3.899, 10.635], [0.571, 7.324, 5.687], [4.574, 1.642, 6.505], [4.758, 7.742, 8.526], [6.179, 2.98, 11.758], [9.614, 0.968, 10.649], [6.012, 0.138, 9.919], [7.702, 3.352, 11.272], [0.358, 5.767, 6.126], [1.513, 5.583, 10.207], [0.971, 9.254, 10.35], [5.62, 6.753, 7.588], [9.351, 6.058, 8.652], [0.765, 6.33, 12.699], [8.667, 5.216, 9.832], [4.083, 9.208, 6.111], [4.039, 5.242, 10.435], [6.214, 8.919, 13.526], [9.804, 0.37, 7.345], [9.727, 7.392, 9.506], [4.896, 7.964, 5.386], [0.142, 5.61, 7.747], [4.504, 1.344, 8.11], [5.273, 9.42, 12.205], [10.36, 9.338, 13.032], [0.369, 1.413, 8.05], [4.37, 0.25, 5.687], [3.897, 5.044, 12.059], [9.456, 5.36, 5.391], [2.25, 10.393, 12.488], [3.315, 7.041, 8.692], [2.025, 10.434, 10.881], [9.032, 5.116, 15.584], [8.207, 6.273, 7.538], [3.06, 4.377, 6.446], [7.349, 2.369, 7.134], [4.929, 7.389, 18.979], [10.296, 5.1, 23.303], [6.8, 7.907, 23.358], [8.32, 8.485, 19.516], [1.55, 9.058, 22.927], [10.298, 10.35, 23.304], [8.547, 3.807, 22.932], [1.17, 6.186, 17.348], [1.548, 7.588, 21.537], [1.547, 5.064, 21.345], [3.297, 5.1, 23.299], [10.54, 1.452, 14.51], [10.512, 1.252, 19.713], [3.298, 1.224, 21.829], [5.204, 5.443, 18.214], [8.55, 9.057, 22.932], [6.795, 2.657, 23.359], [6.797, 1.221, 21.834], [1.548, 3.808, 22.927], [8.546, 2.336, 21.545], [7.023, 6.706, 19.764], [3.299, 6.474, 21.829], [8.57, 5.335, 19.012], [5.057, 10.313, 21.346], [10.173, 6.528, 19.753], [3.299, 7.91, 23.354], [5.054, 5.064, 21.347], [5.049, 3.808, 22.929], [4.852, 2.39, 18.062], [4.67, 7.666, 17.037], [1.803, 9.975, 19.164], [8.549, 7.587, 21.543], [6.451, 9.054, 18.972], [10.208, 9.128, 18.93], [8.547, 5.061, 21.349], [10.526, 7.936, 17.174], [1.503, 5.474, 19.161], [3.526, 9.024, 16.098], [5.051, 7.588, 21.541], [10.296, 1.222, 21.832], [3.229, 6.421, 19.728], [1.67, 2.952, 16.228], [2.476, 3.771, 18.814], [4.465, 0.038, 17.16], [8.548, 10.312, 21.349], [3.456, 1.784, 16.614], [6.798, 5.098, 23.306], [10.155, 4.021, 15.088], [7.158, 3.886, 19.344], [5.078, 9.214, 14.685], [1.547, 10.313, 21.345], [0.919, 2.506, 18.47], [10.301, 7.91, 23.355], [5.033, 0.214, 19.122], [5.052, 9.058, 22.93], [1.546, 2.337, 21.538], [0.882, 10.023, 14.507], [8.492, 4.843, 17.088], [6.688, 1.145, 19.764], [4.332, 2.535, 15.059], [6.8, 6.472, 21.833], [5.049, 2.338, 21.54], [10.298, 6.473, 21.831], [6.799, 10.348, 23.308], [3.3, 10.35, 23.298], [3.718, 9.03, 19.353], [3.296, 2.66, 23.353], [2.757, 0.32, 15.244], [5.196, 3.894, 19.298], [3.257, 0.997, 19.798], [10.299, 2.66, 23.356], [8.572, 7.403, 17.858], [9.735, 6.592, 15.444], [2.127, 8.266, 14.756], [6.768, 7.098, 16.003], [2.417, 4.24, 12.264], [8.45, 2.07, 18.936], [6.175, 3.521, 14.607], [4.228, 0.797, 13.542], [6.742, 7.413, 13.596], [9.077, 7.593, 13.365], [9.873, 2.201, 17.046], [1.92, 8.774, 17.488], [2.28, 7.984, 12.503], [1.777, 5.635, 14.975], [10.231, 4.069, 19.093], [8.89, 0.717, 12.691], [10.15, 9.309, 15.856]]}, "run_times": ["melt and quench of 2 cells with the learned potential PET-MAD, 64 runs (160 atoms): 1,913 to 5,039 s each on 4 vCPUs (AMD EPYC, Intel Xeon).", "r²SCAN relaxation, 128 runs (160 atoms): 140 to 830 s each on 16 vCPUs (AMD EPYC, Intel Xeon).", "HSE06 single point, 4 runs (160 atoms): 437 to 638 s each on 16 vCPUs (AMD EPYC)."]}